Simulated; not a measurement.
{"formula": "CsLaSn2Br8", "space_group": "P-1", "property": "Mössbauer parameters", "of": {"nucleus": "119Sn"}, "method": {"name": "r²SCAN+rVV10", "program": "dft", "known_error": "In our tests its isomer shifts missed 27 measured ones by 0.12 mm/s on average, and its splittings were typically a quarter off, and too large for tin(II)."}, "notes": ["The parameters are for atoms at rest. Velocities are for the γ ray of 23.87 keV. The splitting has the sign of eQVzz, for the excited level's tabulated quadrupole moment Q of −132 mb (Stone, IAEA, INDC(NDS)-0833, 2021).", "The isomer shift is against CaSnO₃ or SnO₂, from the density at the nucleus by a straight line that is fitted to the measured shifts of 27 sites. How well it ranks similar crystals hasn't been tested.", "Spin–orbit coupling is left out, which can move the gradients at and beside Sn. In our tests it moved some heavy elements' by next to nothing, and Bi's in Bi₂Se₃ by over half.", "The remaining notes are on the crystal's structure and ground state.", "The gap of a halide in r²SCAN+rVV10 is typically 25 to 35% too narrow, by our tests."], "caution": "The crystal's structure or ground state is in some doubt; see the notes after the results.", "values": {"sites": {"Sn": {"isomer_shift_mm_per_s": 3.82, "quadrupole_splitting_mm_per_s": 1.1, "Vzz_1e21_V_per_m2": -13.1, "asymmetry": 0.28, "Vzz_axis": "at 21° to its shortest bond (to Br)"}}}, "structure": {"cell": {"a": 6.657, "b": 6.994, "c": 9.921, "alpha": 80.26, "beta": 82.95, "gamma": 89.51}, "sites": [["Cs", "1a", 0, 0, 0], ["La", "1b", 0, 0, 0.5], ["Sn", "2i", 0.5082, 0.521, 0.2422], ["Br", "2i", 0.2548, 0.3593, 0.4785], ["Br", "2i", 0.272, 0.8771, 0.2793], ["Br", "2i", 0.2616, 0.8405, 0.7076], ["Br", "2i", 0.2344, 0.4368, 0.0847]], "relaxed_in": "r²SCAN+rVV10", "starting_structure": "a calculated one from the Alexandria database"}, "ground_state": {"method": "r²SCAN+rVV10", "program": "dft", "energy_above_hull_meV_per_atom": 99, "magnetic_order": "none"}, "notes_on_the_results": {"notes": ["By Löwdin's projections, Sn's valence shell holds 1.90 s and 1.49 p electrons, of which the p orbital along the axis of Vzz holds 0.56 electrons, and the two across it 0.46 each on average. These counts move charge from anions to cations, so they compare only between sites with like neighbours, and to about 0.03 electron. In our tests an imbalance of under 0.2 electron followed the gradient poorly. In a few test crystals an s electron was worth about +3.6 mm/s of shift, and a p electron −0.4.", "The remaining notes are on the crystal's structure and ground state.", "The crystal's relaxation moved far from the starting structure."]}, "run_times": {"this_property": ["r²SCAN+rVV10 single point with electric field gradients (12 atoms, 96 k-points): 15 s on 16 vCPUs (Intel Xeon).", "r²SCAN+rVV10 single point (12 atoms, 96 k-points): 21 s on 16 vCPUs (Intel Xeon).", "Together these used 9.6 vCPU-minutes."]}}